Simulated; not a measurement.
{"formula": "Pr3UO6Cl3", "space_group": "P6_3/m", "property": "lattice thermal conductivity", "of": {"temperature_K": 600}, "method": {"name": "the phonons' Boltzmann equation with three-phonon, four-phonon and isotope scattering, and wave-like tunnelling between branches, on forces from r²SCAN", "program": "Our DFT code, phono3py 4.13 and FourPhonon 1.3, with our own scripts for the force constants", "known_error": "In our test of r²SCAN near 300 K on 7 crystals with such strongly damped phonons, it was typically a factor of 1.4 from the measured value, and mostly too low."}, "notes": ["The crystal is taken as perfectly ordered, and any mixing of its elements on one kind of site, as in a solid solution, would usually lower the conductivity, and greatly if their masses differ widely.", "The conductivity is a mean over directions, for the perfect lattice as it is at 0 K, whether or not that survives to this temperature.", "The force constants were fitted to the forces in 54 randomly displaced supercells, with Born charges found by perturbation theory in our DFT code with r²SCAN.", "The strongest bonds set the cubic forces' share, which says little of a loosely held atom.", "The carriers' medians are weighted by the heat that each mode carries, and that of the free path needn't be the product of the other two. These medians follow whichever modes still carry the heat, so more scattering can raise them.", "The carriers' speed along a direction is only its part that way, and the figures that name no direction are of the mean.", "Branches are counted from the lowest at each wavevector.", "The phonons' mesh has 225 wavevectors, and a listed mode's share of the heat is that of all its equivalent wavevectors together. The modes nearest Γ also stand for the longer waves that the mesh misses, so their shares, and those of the lowest frequencies, depend on the mesh.", "Tunnelling between branches is in the conductivity, and is left out of the shares of the heat and of the medians.", "The 4f levels of Pr, which scatter phonons and hold heat in a real crystal, are left out.", "Wavevectors q are in the reciprocal axes of the conventional cell.", "The vibrations are calculated without spin–orbit coupling, which can shift them with such heavy atoms.", "Our tests of these vibrations against measurement had no crystal with a partly filled 4f shell in the core.", "The remaining notes are on the crystal's structure and ground state.", "Pr is calculated as trivalent, with its 4f electrons held in the core, so their moment and levels are left out. Its PAW file is pslibrary's, regenerated with an added f projector that was set by agreement with VASP.", "Pr's filled 4f level can really lie above the anions' bands, and narrow the gap greatly.", "Where empty 5f levels set the gap, that in r²SCAN can be far narrower than a hybrid functional's, and we haven't tested it against measurement.", "With spin–orbit coupling a gap in r²SCAN is usually too narrow, so it needn't be nearer the real one than the gap without.", "The ground state's values with spin–orbit coupling are our DFT code's without it, plus the changes that VASP finds in r²SCAN, since our DFT code can't add it with our PAW files that hold 4f electrons in the core."], "caution": "Some of these results are doubtful; see the notes after them.", "values": {"conductivity_W_per_m_K": 1.1, "conductivity_by_axis_W_per_m_K": {"a": 0.82, "b": 0.82, "c": 1.7}, "isotopically_pure_conductivity_W_per_m_K": 1.1, "conductivity_in_100_nm_grains_W_per_m_K": 1.0, "conductivity_by_axis_within_one_100_nm_grain_W_per_m_K": {"a": 0.76, "b": 0.76, "c": 1.5}, "frequency_below_which_heat_is_carried_in_100_nm_grains_cm-1": {"50%": 50, "90%": 437}, "percent_of_heat_by_the_lowest_three_branches_in_100_nm_grains": 55, "lattice_thermal_diffusivity_mm2_per_s": 0.47, "isochoric_heat_capacity_MJ_per_m3_K": 2.37, "heat_carriers": {"median_free_path_nm": 6.8, "median_speed_km_per_s": 2.3, "median_lifetime_ps": 2.7, "percent_of_heat_capacity_that_carries_half_the_heat": 0.57}, "heat_carriers_along_the_best_direction": {"median_speed_km_per_s": 1.9, "median_lifetime_ps": 1.8, "percent_of_heat_capacity_that_carries_half_the_heat": 0.96}, "heat_carriers_along_the_worst_direction": {"median_speed_km_per_s": 1.9, "median_lifetime_ps": 3.4, "percent_of_heat_capacity_that_carries_half_the_heat": 0.17}, "frequency_below_which_heat_is_carried_cm-1": {"50%": 48, "90%": 420}, "percent_of_heat_by_frequency_cm-1": {"0 to 50": 56, "50 to 100": 15, "100 to 150": 5, "150 to 200": 3, "200 to 250": 4, "250 to 300": 1, "300 to 350": 2, "350 to 400": 2, "400 to 450": 4, "450 to 500": 3, "over 500": 4}, "percent_of_heat_by_branch": {"1": 17, "2": 23, "3": 20, "4": 1, "5": 5, "6": 2, "7 to 78": 32}, "modes_that_carry_the_most_heat": [{"branch": 3, "at": "q = (0, 0, 1/9)", "equivalent_wavevectors": 2, "frequency_cm-1": 36, "speed_km_per_s": 5.3, "lifetime_ps": 12, "percent_of_heat": 6.8}, {"branch": 2, "at": "q = (1/5, 0, 1/9)", "equivalent_wavevectors": 12, "frequency_cm-1": 30, "speed_km_per_s": 2.7, "lifetime_ps": 7.4, "percent_of_heat": 6.6}, {"branch": 2, "at": "q = (1/5, 0, 0)", "equivalent_wavevectors": 6, "frequency_cm-1": 21, "speed_km_per_s": 2.5, "lifetime_ps": 13, "percent_of_heat": 5.9}, {"branch": 3, "at": "q = (1/5, 0, 1/9)", "equivalent_wavevectors": 12, "frequency_cm-1": 48, "speed_km_per_s": 4.1, "lifetime_ps": 2.7, "percent_of_heat": 5.7}, {"branch": 3, "at": "q = (1/5, 0, 0)", "equivalent_wavevectors": 6, "frequency_cm-1": 37, "speed_km_per_s": 4.1, "lifetime_ps": 4.0, "percent_of_heat": 5.1}, {"branch": 1, "at": "q = (1/5, 0, 0)", "equivalent_wavevectors": 6, "frequency_cm-1": 20, "speed_km_per_s": 2.3, "lifetime_ps": 12, "percent_of_heat": 4.7}, {"branch": 1, "at": "q = (1/5, 0, 1/9)", "equivalent_wavevectors": 12, "frequency_cm-1": 26, "speed_km_per_s": 2.3, "lifetime_ps": 6.6, "percent_of_heat": 4.2}, {"branch": 5, "at": "q = (1/5, 0, 2/9)", "equivalent_wavevectors": 12, "frequency_cm-1": 73, "speed_km_per_s": 3.4, "lifetime_ps": 2.2, "percent_of_heat": 2.5}], "heat_capacity_weighted_anharmonic_linewidth_percent_of_frequency": 6.9, "cubic_forces_at_classical_thermal_displacements_percent_of_harmonic": 19, "four_phonon_percent_of_heat_carrying_phonons_scattering": 12, "tunnelling_percent_of_conductivity": 42}, "structure": {"cell": {"a": 9.475, "c": 5.587}, "sites": [["Pr", "6h", 0.4042, 0.0908, 0.25], ["U", "2c", "1/3", "2/3", 0.25], ["O", "12i", 0.1521, 0.517, 0.0074], ["Cl", "6h", 0.0581, 0.8099, 0.25]], "relaxed_in": "r²SCAN", "starting_structure": "a calculated one from the Materials Project"}, "ground_state": {"method": "r²SCAN", "program": "our DFT code", "energy_above_hull_meV_per_atom": 0, "magnetic_order_without_4f_moments": "none"}, "notes_on_the_results": {"notes": ["The conductivity would be 9% higher without four-phonon scattering, and unchanged in the relaxation-time approximation.", "Our own correction for the longest sound waves, which phono3py's mesh samples poorly, gives 10% of the conductivity.", "The grains' walls are taken to scatter every phonon. The conductivity in grains includes 0.46 W/(m K) of tunnelling, which was calculated again with the walls' scattering added to the modes' widths. The values by axis within one grain include tunnelling.", "Tunnelling isn't calculated again for the mean values without four-phonon scattering and with one isotope of each element, but is held at 0.46 W/(m K).", "By the fitted force constants, the lowest optical mode at Γ is 74 cm⁻¹, moving the atoms mostly perpendicular to c, with 46% of its kinetic energy on U and 46% on Pr; and the lowest mode of the waves that double the cell, at M, is 39 cm⁻¹, moving the atoms mostly perpendicular to c, with 48% of its kinetic energy on Pr and 38% on U. Under 40 cm⁻¹ the fit can be off by tens of cm⁻¹, and can hide a weak instability. A mode can be low because its atoms are heavy, so these shares needn't show which atom is held most loosely.", "At 600 K its phonons are strongly damped. Heat then also shifts their frequencies, which is left out, and can change the value by a third or more.", "A separate calculation of its harmonic spectrum, by frozen waves, found no imaginary mode at its own wavevectors.", "The remaining notes are on the crystal's structure and ground state.", "The ground state's band edges weren't searched for again with spin–orbit coupling, so its gap with that may be too wide."]}, "run_times": {"this_property": ["Drawing of randomly displaced supercells: 2 s on 4 vCPUs (AMD EPYC).", "Our DFT code, r²SCAN single point, 58 runs: from 14 s (104 atoms, 3 k-points) to 82 s (130 atoms, 9 k-points) on 16 vCPUs (AMD EPYC), summing to 37 min.", "Our DFT code, r²SCAN DFPT permittivity and Born charges with their ground state (26 atoms, 45 k-points, 96-point k-mesh for the field's response in a reduced basis): 5.3 min on 16 vCPUs (AMD EPYC).", "phono3py and FourPhonon, phonon Boltzmann transport with three-phonon scattering and randomly sampled four-phonon processes, after a fit of force constants to given forces (26 atoms, 225 three-phonon q-points): 4.0 min on 16 vCPUs (Intel Xeon).", "Together these used 12 vCPU-hours."]}}